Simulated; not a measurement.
{"formula": "FrMgSb", "space_group": "P4/nmm", "property": "electric field gradients and quadrupole couplings", "method": {"name": "r²SCAN+rVV10", "program": "dft", "known_error": "In our tests on 74 crystals, 83 quadrupole couplings of various elements lay typically 10% from the measured ones, and within 25% four times in five, though small ones can be far off."}, "notes": ["The gradients are for atoms at rest. Vzz is the tensor's principal value of largest size. A coupling is the size of eQVzz/h, for the isotope's tabulated quadrupole moment Q (Stone, IAEA, INDC(NDS)-0833, 2021).", "Spin–orbit coupling is left out, which can move the gradients at and beside Sb. In our tests it moved some heavy elements' by next to nothing, and Bi's in Bi₂Se₃ by over half.", "We haven't compared a gradient at Fr with measurement, so the known error doesn't cover it.", "The remaining notes are on the crystal's structure and ground state.", "Nearly all the compounds of Fr from which the hull is built are copies of like elements' compounds, so a missing competing phase is likelier than usual.", "Without spin–orbit coupling, a narrow gap in r²SCAN+rVV10 of a compound of Sb, Te, Hg or Tl can be too wide as well as too narrow.", "With spin–orbit coupling a gap in r²SCAN+rVV10 is usually too narrow, so it needn't be nearer the real one than the gap without."], "values": {"sites": {"Fr": {"Vzz_1e21_V_per_m2": 0.78, "asymmetry": 0.0}, "Mg": {"Vzz_1e21_V_per_m2": 0.38, "asymmetry": 0.0, "isotope": "25Mg", "quadrupole_coupling_size_MHz": 1.84, "highest_NQR_line_MHz": 0.552}, "Sb": {"Vzz_1e21_V_per_m2": -0.131, "asymmetry": 0.0, "Vzz_axis": "along c", "isotope": "121Sb", "quadrupole_coupling_size_MHz": 1.72, "highest_NQR_line_MHz": 0.517}}}, "structure": {"origin_choice": 2, "cell": {"a": 4.92, "c": 9.121}, "sites": [["Fr", "2c", 0.25, 0.25, 0.3605], ["Mg", "2a", 0.75, 0.25, 0], ["Sb", "2c", 0.25, 0.25, 0.8259]], "relaxed_in": "r²SCAN+rVV10", "starting_structure": "a guess, made by putting other elements into another crystal's structure, with its cell estimated from like compounds, by learned potentials and a fit to DFT's volumes"}, "ground_state": {"method": "r²SCAN+rVV10", "program": "dft", "energy_above_hull_meV_per_atom": 0, "magnetic_order": "none"}, "notes_on_the_results": {"notes": ["By Löwdin's projections, Sb's p orbital along the axis of Vzz holds 1.65 electrons, and the two across it 1.62 each on average. These counts move charge from anions to cations, so they compare only between sites with like neighbours, and to about 0.03 electron. In our tests an imbalance of under 0.2 electron followed the gradient poorly."]}, "run_times": {"this_property": ["r²SCAN+rVV10 single point with electric field gradients (6 atoms, 192 k-points): 16 s on 4 vCPUs (Intel Xeon).", "r²SCAN+rVV10 single point (6 atoms, 192 k-points): 24 s on 4 vCPUs (Intel Xeon).", "Together these used 2.7 vCPU-minutes."]}}